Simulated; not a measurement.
{"material": "amorphous Hf₅₀Zr₂₉Y₂₁ oxide", "nominal_atomic_percent": {"Hf": 17.27, "O": 65.46, "Y": 7.25, "Zr": 10.02}, "how_its_cells_were_made": "The learned potential PET-MAD-S 1.6 cooled 6 melts of about 100 atoms (starting temperature 4300 to 4400 K) at 95 to 290 K/ps, with its pressure corrected to DFT's, to 45% of their starting temperature, and then to 300 K in a few ps. VASP, in r²SCAN+rVV10 without spin, then relaxed each glass's atoms and volume at 0 K. Springs kept the hot anions from pairing. So fast a quench leaves more disorder than a real glass has, and the composition may really crystallise or unmix.", "cell": "Number 5 of 6. One cell's values scatter about the glass's.", "atoms_in_the_cell": {"Hf": 17, "O": 63, "Y": 6, "Zr": 10}, "structure": {"method": "A learned potential's quench, last relaxed in r²SCAN+rVV10 by our DFT code.", "cubic_cell_side_angstrom": 10.781, "positions_angstrom": {"Hf": [[6.3, 2.49, 5.02], [6.99, 7.69, 2.46], [2.29, 0.08, 9.34], [0.54, 8.29, 0.33], [5.84, 0.15, 2.36], [0.93, 5.42, 3.12], [3.54, 3.11, 2.94], [8.71, 0.45, 5.69], [8.08, 9.66, 10.22], [8.91, 7.65, 5.26], [9.18, 4.09, 5.06], [5.87, 6.16, 10.07], [9.55, 5.35, 0.5], [1.79, 8.66, 4.15], [0.18, 9.23, 7.44], [3.83, 8.44, 0.46], [4.74, 2.66, 10.59]], "O": [[3.29, 9.02, 5.37], [0.81, 9.24, 9.33], [4.18, 4.87, 6.17], [10.56, 6.61, 9.82], [3.79, 9.39, 9.39], [7.16, 7.79, 9.71], [9.34, 2.53, 9.13], [1.89, 7.44, 7.41], [4.17, 0.92, 3.46], [5.53, 4.47, 0.43], [5.19, 7.63, 6.76], [0.41, 4.15, 0.05], [6.06, 1.91, 1.31], [2.23, 2.57, 4.27], [2.99, 8.87, 2.53], [3.96, 1.33, 9.11], [7.87, 6.65, 6.84], [7.41, 1.58, 6.77], [9.15, 9.08, 8.6], [7.84, 5.92, 1.72], [9.93, 4.46, 6.95], [8.18, 5.36, 9.72], [5.34, 3.62, 3.64], [3.51, 3.94, 9.51], [1.0, 1.58, 9.57], [2.58, 4.73, 2.36], [7.94, 3.02, 3.85], [6.63, 10.67, 9.43], [10.21, 0.26, 7.01], [1.64, 0.02, 4.06], [2.21, 2.13, 6.97], [1.69, 4.67, 7.7], [5.46, 7.38, 1.03], [2.1, 10.19, 7.4], [10.0, 2.28, 5.53], [8.01, 9.38, 5.92], [0.03, 8.77, 5.27], [3.27, 2.11, 1.22], [7.35, 9.72, 1.5], [9.54, 0.4, 3.82], [6.12, 2.66, 9.08], [4.45, 10.37, 1.08], [4.14, 6.91, 9.5], [10.64, 3.78, 3.51], [2.22, 7.21, 0.43], [9.32, 8.42, 0.61], [6.71, 0.59, 4.38], [10.17, 7.31, 7.1], [6.01, 5.26, 8.22], [8.7, 8.4, 3.35], [0.65, 1.35, 1.88], [8.93, 3.46, 1.01], [7.24, 4.12, 5.99], [5.66, 9.04, 3.22], [6.86, 6.98, 4.48], [1.71, 6.57, 4.6], [2.02, 10.0, 0.4], [4.82, 10.31, 6.9], [0.0, 6.41, 1.76], [0.47, 9.14, 2.28], [9.33, 0.3, 0.4], [10.0, 5.94, 4.73], [4.8, 2.18, 6.39]], "Y": [[7.03, 3.82, 1.99], [5.83, 9.14, 5.3], [0.17, 2.49, 7.63], [1.96, 5.44, 9.9], [3.16, 0.64, 5.66], [7.77, 3.73, 8.22]], "Zr": [[3.6, 8.49, 7.6], [0.81, 6.02, 6.47], [5.77, 0.9, 8.06], [9.46, 9.95, 2.2], [8.76, 7.04, 8.62], [0.38, 1.78, 3.8], [5.94, 5.84, 6.28], [2.59, 0.13, 2.1], [3.53, 3.54, 7.5], [10.29, 2.18, 0.1]]}}, "density": {"method": "The volume that VASP's r²SCAN+rVV10 gave after the learned potential's quench.", "known_error": "It was 4% from the measured density (root mean square) in 45 oxide glasses and dense films.", "g_per_cm3": 7.27}, "thermal_conductivity": {"method": "Calculated by the harmonic theory of Allen and Feldman, in r²SCAN+rVV10 without spin, by our plane-wave PAW DFT code. That relaxed the cell's atoms again at its volume, to 0.003 eV/Å, and found its force constants by perturbation theory, at 500 eV and Γ. They were interpolated to 4×4×4 wavevectors, with the long-ranged forces of the Born charges. A mode's diffusivity sums its couplings to the others by the heat flux, and we gave that sum's delta function a Gaussian's standard deviation of 1.1 meV, which is four spacings of the lower half of the modes. The modes have Bose–Einstein statistics, and the structure is frozen at every temperature. Anharmonicity, the long free paths of sound waves, any electrons' heat and a film's interfaces are left out.", "known_error": "It usually reads low, and it failed its check on films. For about 55 bulk oxide glasses at room temperature, it gave a median 0.8 of the measured value, and 0.65 to 1.1 for eight in ten. About a quarter of those were measured as diffusivities, which we multiplied by our own heat capacities. For 19 oxide and nitride films the median was 0.8 too, but that range was 0.5 to 1.6, and it predicted the changes between one laboratory's films no better than assuming none. In–Zn and In–Ga–Zn oxides read 0.45 to 0.75, and no oxide of Hf or Zr could be checked. Other temperatures are nearly unchecked, and the cold values can be much lower still, as Si₃N₄'s was at 100 K.", "at_300_k_w_per_m_k": 0.827, "along_x_y_and_z_at_300_k_w_per_m_k": [0.836, 0.828, 0.817], "by_temperature_w_per_m_k": {"100 K": 0.416, "150 K": 0.572, "200 K": 0.687, "250 K": 0.769, "300 K": 0.827, "400 K": 0.9, "500 K": 0.94, "600 K": 0.964}}, "dielectric_response": {"method": "Perturbation theory in r²SCAN+rVV10 by our DFT code, on a shifted 2×2×2 mesh, with the ions' part from the harmonic modes at Γ. One soft mode can dominate that part in a cell.", "known_error": "These weren't themselves checked against measurements. In 356 oxide cells both constants were a median 2% above those of a method in VASP, whose static constant erred by about 25% against measured oxides. That one was 1.6 to 1.8 times too high for five of nine films with much La or Zr, and only 0.4 to 0.6 of the four highest measured constants, those of Nb₂O₅, SrTa₂O₆, LaLuO₃ and a bismuth borate.", "electronic_dielectric_constant": 4.27, "static_dielectric_constant": 19.5, "mean_born_charges_e": {"Hf": 4.98, "O": -2.52, "Y": 3.91, "Zr": 5.06}}, "notes_on_the_results": {"remarks": ["1 of the 6 melts showed Bragg peaks at first, and ended amorphous only when cooled again, faster."]}, "run_times": ["r²SCAN+rVV10 relaxation, perturbation theory with a field and Allen–Feldman sums in our DFT code (96 atoms): 742 s on 16 vCPUs (AMD EPYC)."]}